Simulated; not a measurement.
{"formula": "CrNb2Te6", "space_group": "C2/m", "property": "plasma frequency and Fermi velocity", "method": {"name": "r²SCAN+rVV10", "program": "The DFT code and BoltzTraP2 26.3.1", "known_error": "In our tests on 28 metals, its plasma frequencies missed the measured ones by 13% in the median and were mostly too high, most of all in the magnets Fe and FeSn, at 1.7 and 2.6 times the measured."}, "notes": ["BoltzTraP2 interpolated the bands from 7553 irreducible k-points. The sums over the Fermi surface are at 300 K, without spin–orbit coupling. The plasma frequency is Drude's, unscreened. All electrons are taken to have one mean free path λ, which isn't calculated. Correlations that make electrons heavier are left out.", "These are the figures of the magnetic order that is given, and can change much with that order.", "The remaining notes are on the crystal's structure and ground state.", "r²SCAN+rVV10 can give a metal moments that are too large, or that the real one lacks, and can choose the wrong order."], "caution": "The crystal's structure or ground state is in some doubt; see the notes after the results.", "values": {"plasma_frequency_eV": 2.06, "rms_fermi_velocity_1e5_m_per_s": 3.16, "resistivity_times_mean_free_path_1e-16_ohm_m2": 40.7, "lowest_plasma_frequency_eV": 1.3, "highest_plasma_frequency_eV": 2.52, "resistivity_times_mean_free_path_along_best_axis_1e-16_ohm_m2": 27.7, "resistivity_times_mean_free_path_along_worst_axis_1e-16_ohm_m2": 90.7}, "structure": {"cell": {"a": 14.587, "b": 3.747, "c": 9.273, "beta": 106.91}, "sites": [["Cr", "2a", 0, 0, 0], ["Nb", "4i", 0.3196, 0, 0.6459], ["Te", "4i", 0.0295, 0, 0.3042], ["Te", "4i", 0.3203, 0, 0.3464], ["Te", "4i", 0.3608, 0, 0.9657]], "relaxed_in": "r²SCAN+rVV10", "starting_structure": "a calculated one from the Alexandria database"}, "ground_state": {"method": "r²SCAN+rVV10", "program": "dft", "energy_above_hull_meV_per_atom": 37, "magnetic_order": "antiferromagnetic", "kind_of_order_is_decided_in_this_method": false}, "notes_on_the_results": {"notes": ["The plasma frequency is 2.52 eV along b, 2.16 at 20° from the normal to the ab plane and 1.30 at 20° from a, with a root mean square of 2.06. On their own k-mesh, these sums have 0.44 states per eV and atom at the Fermi level.", "The resistivity times λ is 27.7 × 10⁻¹⁶ Ω m² along b, 37.5 at 22° from the normal to the ab plane and 90.7 at 6° from [10−1], with a harmonic mean of 40.7.", "The remaining notes are on the crystal's structure and ground state.", "The magnetic order is undecided, since the lowest states are too close to rank with confidence."]}, "run_times": {"this_property": ["r²SCAN+rVV10 single point with band energies, 32 runs (18 atoms, 216 k-points, spin-polarised): from 86 s (bands at 64 k-points) to 3.9 min (bands at 472 k-points) on 16 vCPUs (AMD EPYC), summing to 78 min.", "BoltzTraP2, band interpolation and Boltzmann transport, 5 runs (18 atoms, 20 bands): from 3 s (64 irreducible k-points) to 49 s (2,522 irreducible k-points) on 4 vCPUs, summing to 70 s.", "BoltzTraP2, band interpolation and Boltzmann transport (18 atoms, 20 bands, 7,553 irreducible k-points): 2.2 min on 32 vCPUs (Intel Xeon).", "Together these used 22 vCPU-hours."]}}